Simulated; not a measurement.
{"formula": "La3Rh2PtSn3", "space_group": "P-62m", "property": "Mössbauer parameters", "of": {"nucleus": "119Sn"}, "method": {"name": "r²SCAN", "program": "dft", "known_error": "In our tests its isomer shifts missed 27 measured ones by 0.12 mm/s on average, and its splittings were typically a quarter off, and too large for tin(II)."}, "notes": ["The parameters are for atoms at rest. Velocities are for the γ ray of 23.87 keV. The splitting has the sign of eQVzz, for the excited level's tabulated quadrupole moment Q of −132 mb (Stone, IAEA, INDC(NDS)-0833, 2021).", "The isomer shift is against CaSnO₃ or SnO₂, from the density at the nucleus by a straight line that is fitted to the measured shifts of 27 sites. How well it ranks similar crystals hasn't been tested.", "Spin–orbit coupling is left out, which can move the gradients at and beside Pt and Sn. In our tests it moved some heavy elements' by next to nothing, and Bi's in Bi₂Se₃ by over half."], "structure": {"cell": {"a": 7.579, "c": 4.211}, "sites": [["La", "3f", 0.4171, 0, 0], ["Rh", "2d", "1/3", "2/3", 0.5], ["Pt", "1a", 0, 0, 0], ["Sn", "3g", 0.7501, 0, 0.5]], "relaxed_in": "r²SCAN", "starting_structure": "a calculated one from the Open Quantum Materials Database"}, "values": {"sites": {"Sn": {"isomer_shift_mm_per_s": 1.83, "quadrupole_splitting_mm_per_s": -0.83, "Vzz_1e21_V_per_m2": 9.4, "asymmetry": 0.62, "Vzz_axis": "at right angles to c"}}}, "ground_state": {"method": "r²SCAN", "program": "dft", "energy_above_hull_meV_per_atom": 37, "magnetic_order": "none"}, "notes_on_the_results": {"notes": ["By Löwdin's projections, Sn's valence shell holds 1.36 s and 2.81 p electrons, of which the p orbital along the axis of Vzz holds 0.85 electrons, and the two across it 0.98 each on average. These counts move charge from anions to cations, so they compare only between sites with like neighbours, and to about 0.03 electron. In our tests an imbalance of under 0.2 electron followed the gradient poorly. In a few test crystals an s electron was worth about +3.6 mm/s of shift, and a p electron −0.4."]}, "run_times": {"this_property": ["r²SCAN single point with electric field gradients (9 atoms, 2,420 k-points): 25 s on 16 vCPUs (AMD EPYC).", "r²SCAN single point with electric field gradients (9 atoms, 1,215 k-points): 55 s on 4 vCPUs (AMD EPYC).", "r²SCAN single point (9 atoms, 588 k-points): 53 s on 4 vCPUs (AMD EPYC).", "Together these used 14 vCPU-minutes."]}}